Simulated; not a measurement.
{"formula": "YAsO4", "space_group": "I4_1/amd", "property": "the band gap in LAK, TASK, mTASK or HLE17, semilocal stand-ins for a hybrid", "method": {"name": "a meta-GGA made for gaps, starting from the crystal as relaxed in r²SCAN", "program": "VASP 6.6.1", "settings": {"functional": "LAK"}, "run_in": "LAK", "in_general": "Each meta-GGA is self-consistent on the ground state's structure and magnetic order, without spin–orbit coupling. Against measured gaps, our mean signed errors for s–p semiconductors and for insulators over 4.5 eV were: TASK +0.1 and −0.5 eV, mTASK +0.4 and +0.5, LAK −0.2 and −2.4, HLE17 −0.3 and −1.7, and r²SCAN −0.6 and −2.5. All were low for oxides with empty d shells, and TASK averaged −0.7 in oxides and fluorides. VASP gives the levels, and our own scripts find the band edges. Any check in GPAW calls Libxc through a wrapper of our own for LAK and HLE17, and makes some of its PAW files afresh."}, "values": {"band_gap_in_LAK_in_eV": 5.05, "excess_of_the_least_direct_gap_over_the_band_gap_in_LAK_in_eV": 0}, "structure": {"origin_choice": 2, "cell": {"a": 7.067, "c": 6.297}, "sites": [["Y", "4a", 0, 0.75, 0.125], ["As", "4b", 0, 0.25, 0.375], ["O", "16h", 0, 0.0686, 0.2008]], "relaxed_in": "r²SCAN", "starting_structure": "a calculated one from the Materials Project"}, "notes_on_the_results": {"notes": ["Band gap in LAK, by VASP, on the structure that r²SCAN gave: 5.05 eV, direct, at Γ.", "Band gap in r²SCAN itself, by our DFT code in the ground state: 4.87 eV, direct, at Γ."]}, "run_times": {"this_calculation": ["VASP, LAK ground state and band-edge search (12 atoms, 4×4×4 k-mesh): 2.4 min on 16 vCPUs (Intel Xeon)."]}}